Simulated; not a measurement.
{"formula": "BaSr3Bi2O", "space_group": "I4mm", "property": "second-order optical susceptibility", "method": {"name": "r²SCAN perturbation theory to third order, for the electrons at low frequency with the ions held, on the structure from r²SCAN+rVV10", "program": "The DFT code, with our own scripts for the figures over directions", "known_error": "In our tests on CdTe, ZnGeP₂, GaAs and ZnO, whose gaps in r²SCAN are under 1.5 eV, the largest entries were 1.2, 1.2, 1.35 and 3.2 times those measured with infrared light (ZnO's by Zu et al., arXiv:2304.14532), and a smaller entry was far rougher."}, "notes": ["The response has local fields but no excitons, and keeps r²SCAN's own gap, which is about 1.1 eV on its k-mesh, though a mesh can miss the band edges.", "d is half of χ⁽²⁾, in Voigt's notation with x, y and z along a, b and c. Symmetry, and Kleinman's at low frequency, gives the entries that aren't listed, and all change sign in the inverted crystal.", "A powder's d is Kurtz and Perry's root mean square over orientations, which ignores phase matching. The largest d is a size, without its sign.", "If spin–orbit coupling, which this response leaves out, makes the real gap narrower than r²SCAN's is without it, the electrons' response is probably larger, and if it closes or inverts the gap these values don't hold.", "Where a cation has a lone pair, as Pb, Bi and Sn can, r²SCAN can greatly overstate the polar distortion, as it did in PbTiO₃ and Sn₂P₂S₆.", "The tests that give the known error had no compound of Bi.", "The remaining notes are on the crystal's structure and ground state.", "The ground state's two gaps alone don't show whether spin–orbit coupling has inverted the bands.", "Without spin–orbit coupling, the gap in r²SCAN+rVV10 of a compound of Pb, Bi or Po can be far wider than the real one, as it is in PbTe and Bi₂Te₃.", "With spin–orbit coupling a gap in r²SCAN+rVV10 is usually too narrow, unless the bands are inverted, so it needn't be nearer the real one than the gap without."], "values": {"powder_d_pm_per_V": 15.7, "largest_d_with_pump_and_harmonic_polarised_alike_pm_per_V": 17.0, "light_polarised_for_that_d": "at θ = 60° from z, at any φ", "d_pm_per_V": {"d31": 16.7, "d33": -14.8}, "refractive_indices_for_light_polarised": {"across c": 2.914, "along c": 2.783}, "miller_ratio_pm_per_V": 0.041}, "structure": {"cell": {"a": 5.041, "c": 17.966}, "sites": [["Ba", "2a", 0, 0, 0], ["Sr", "2a", 0, 0, 0.3346], ["Sr", "4b", 0, 0.5, 0.1768], ["Bi", "2a", 0, 0, 0.5391], ["Bi", "2a", 0, 0, 0.8094], ["O", "2a", 0, 0, 0.1913]], "relaxed_in": "r²SCAN+rVV10", "starting_structure": "a calculated one, made by putting other elements into a structure from the Materials Project or the Crystallography Open Database and relaxing it with the learned potential PET-OMat"}, "ground_state": {"method": "r²SCAN+rVV10", "program": "dft", "energy_above_hull_meV_per_atom": 0, "magnetic_order": "none"}, "notes_on_the_results": {"notes": ["Miller's ratio is the powder's d over the cube of the mean linear susceptibility. The run bounds its own numerical error at 0.01 pm/V in an entry of d."]}, "run_times": {"this_property": ["r²SCAN DFPT Raman tensors and χ⁽²⁾ with their ground state (7 atoms, 5×5×5 k-mesh, 15×15×15 k-mesh for the density and further k-points of its own for the field's response): 7.9 min on 16 vCPUs (AMD EPYC)."]}}